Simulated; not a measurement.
{"formula": "IrAu2Zn8", "space_group": "Immm", "property": "Mössbauer parameters", "of": {"nucleus": "197Au"}, "method": {"name": "r²SCAN", "program": "dft", "known_error": "Those of linear gold(I) were 11 to 38% too small, and those of square-planar gold(III) up to 1.9 mm/s off, most of all where the measured one is near zero."}, "notes": ["Spin–orbit coupling is left out, which can move the gradients at and beside Ir and Au. In our tests it moved some heavy elements' by next to nothing, and Bi's in Bi₂Se₃ by over half.", "The line was fitted to shifts from −1.47 to +2.45 mm/s, so one outside that range may be further off."], "structure": {"cell": {"a": 4.012, "b": 7.328, "c": 11.335}, "sites": [["Ir", "2a", 0, 0, 0], ["Au", "4i", 0, 0, 0.3188], ["Zn", "4h", 0, 0.2375, 0.5], ["Zn", "4j", 0.5, 0, 0.1564], ["Zn", "8l", 0, 0.2672, 0.1515]], "relaxed_in": "r²SCAN", "starting_structure": "a calculated one from the Alexandria database"}, "values": {"sites": {"Au": {"isomer_shift_mm_per_s": null, "quadrupole_splitting_mm_per_s": 1.28, "Vzz_1e21_V_per_m2": 11.8, "asymmetry": 0.4, "Vzz_axis": "along c"}}}, "ground_state": {"method": "r²SCAN", "program": "dft", "energy_above_hull_meV_per_atom": 5, "magnetic_order": "none"}, "notes_on_the_results": {"notes": ["The parameters are for atoms at rest. Velocities are for the γ ray of 77.3 keV. The splitting has the sign of eQVzz, for the ground level's tabulated quadrupole moment Q of +547 mb (Stone, IAEA, INDC(NDS)-0833, 2021).", "At Au the isomer shift comes out as +3.88 mm/s.", "At Au, a coarser mesh of k-points changes the quadrupole splitting by 0.08 mm/s.", "By Löwdin's projections in the DFT code, Au's d orbitals hold 9.77 electrons, and dxy + dx²−y² − (dxz + dyz)/2 − dz² is −0.02, with z along the axis of Vzz. These counts move charge from anions to cations, so they compare only between sites with like neighbours, and to about 0.03 electron. A positive imbalance makes Vzz more positive, but uneven p orbitals, which aren't counted, often outweigh it.", "The isomer shift is against a source in Pt, from the density at the nucleus by a straight line that is fitted to the measured shifts of 12 sites. It misses those by nearly a fifth of their range, so the shift isn't given as a value."]}, "run_times": {"this_property": ["r²SCAN single point with electric field gradients (11 atoms, 1,152 k-points): 2.0 min on 4 vCPUs (Intel Xeon).", "r²SCAN single point with electric field gradients on a coarser k-mesh as a check (11 atoms, 540 k-points): 55 s on 4 vCPUs (Intel Xeon).", "r²SCAN single point (11 atoms, 540 k-points): 36 s on 4 vCPUs (AMD EPYC).", "Together these used 14 vCPU-minutes."]}}